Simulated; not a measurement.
{"formula": "Ga2O3", "space_group": "C2/m", "property": "a dopant's or impurity's charge states, levels and formation energy", "of": {"defect": "As on Ga's site", "site": ["Ga", "4i", 0.3413, 0, 0.1856]}, "series": ["Guests on Ga's site in Ga2O3 (C2/m)", "As on Ga's site in different crystals"], "results": {"r²SCAN": {"method": {"name": "r²SCAN supercell at one k-point, searched from several starting structures in PBEsol, corrected for its size, and set against HSE06's band edges, with the energies of the states that are stable or nearly so from a larger supercell of 160 atoms", "program": "VASP 6.6.1 for the supercells and the alignment of the band edges, and our DFT code for the host's permittivities, gap in HSE06 and competing phases, with our own scripts for the search, the relaxations and the size correction", "known_error": "As it's run here, against 16 measured levels of s and p elements on a site (12 in Si or Ge), this method was 0.09 eV off on average, or 7% of the gap (34% at worst), where guessing mid-gap is 31% off. That passed our mark. It gave no value for 2 more. The tests of the method as it's run here weren't blind: the calculation, and our rules for which values count, were refined after results on those cases had been seen, though nothing was fitted to them. Formation energies were checked only for 8 interstitial 3d metals in Si, and were 0.43 eV (16%) from measured ones on average, and mostly too low.", "formation_energies": "They are VASP's, all raised by 0.03 eV, which is our DFT code's difference from it on single points at a charge of +2, each with its own elements. That is because VASP's PAW files here are lighter."}, "values": {"host_band_gap_in_HSE06_eV": 4.2, "stable_charges": [2, 0], "further_charges_may_be_stable": true, "transition_levels": [{"charges": "+2/0", "above_valence_band_eV": 2.87, "below_conduction_band_eV": 1.33}], "formation_energy_with_fermi_level_at_valence_band_top_eV": {"+2": -3.96, "+1": -0.92, "0": 1.77}, "formation_energy_with_fermi_level_in_mid_gap_eV": 0.23, "growth_for_these_energies": {"favours_the_defect": "most", "chemical_potentials_from_elements_at_0_K_eV": {"As": -0.93, "Ga": -2.99}, "in_equilibrium_with": ["solid As₂O₃ from the Materials Project"]}, "capture_of_a_carrier": {"charge_before": 0, "captures": "hole", "zero_phonon_line_eV": 2.7, "relaxation_energy_eV": 1.08, "mean_phonon_energy_meV": 66, "huang_rhys_factor": 16.2, "classical_barrier_to_nonradiative_capture_eV": 0.61, "emission_peak_if_radiative_eV": 1.62, "emission_width_at_300_K_eV": 0.68}}, "bader_charges": {"method": "Bader's partition of r²SCAN's density in our DFT code, on VASP's structures and spins, in units of e. They are usually much smaller than formal charges.", "by_the_cell's_charge": {"+2": {"guest": 2.86, "atom_that_it_replaces": 2.03, "nearest_neighbours": [{"element": "O", "count": 6, "mean_charge": -1.27, "in_the_perfect_crystal": -1.33}]}, "0": {"guest": 1.81, "atom_that_it_replaces": 2.03, "nearest_neighbours": [{"element": "O", "count": 6, "mean_charge": -1.29, "in_the_perfect_crystal": -1.33}]}}}, "second_code": {"method": "Our DFT code repeated the stable states in r²SCAN as single points on VASP's structures and spins, with its own PAW files and its own energies of the elements. It then searched each for a lower electronic state, with the spin free and the atoms held. The structures, the band edges, any change in a larger supercell and any hydrogen-like estimate are taken from the first calculation, so those aren't checked.", "levels_above_valence_band": {"(+2/0)": {"VASP_eV": 2.87, "dft_eV": 2.87, "difference_as_percent_of_the_gap": 0.1}}, "formation_energy_from_the_elements_in_mid_gap": {"VASP_eV": 2.27, "dft_eV": 2.29, "difference_as_percent": 1.2}, "search_by_charge": {"+2": "It found no state more than 0.05 eV lower.", "0": "It found no state more than 0.05 eV lower."}}, "g0w0": {"method": "Our DFT code ran G₀W₀ from r²SCAN, without spin–orbit coupling, on the host's own cell, with a k-mesh of 5×3×5, and on the defect's closed shells, with the supercell's 80 sites and one k-point. A closed shell's quasiparticle gives the level with the atoms held, and our own code corrects that for the cell's size, taking its charge as a point. VASP's energy of the relaxation that follows is added where an electron leaves, and subtracted where one arrives. A level that takes several electrons at once is the mean of its steps. These levels weren't converged in the cell's size or checked against measurements, and a d or f level can depend strongly on the functional from which G₀W₀ starts.", "host's_gap_eV": 4.91, "levels": {"(+2/0)": {"r²SCAN's_level_as_percent_of_HSE06's_gap": 68, "G₀W₀'s_level_above_its_valence_band_eV": 3.28, "as_percent_of_its_gap": 67, "steps": [{"from_charge": 2, "to_charge": 1, "G₀W₀'s_level_with_the_atoms_held_eV": 4.57, "r²SCAN's_relaxation_energy_eV": 0.97, "change_in_a_larger_supercell_eV": 0.01}, {"from_charge": 0, "to_charge": 1, "G₀W₀'s_level_with_the_atoms_held_eV": 1.9, "r²SCAN's_relaxation_energy_eV": 1.08, "change_in_a_larger_supercell_eV": -0.03}]}}}}, "HSE06": {"method": {"name": "HSE06 supercell at one k-point, with the atoms relaxed from where r²SCAN left them after a search in PBEsol, and corrected for its size, with r²SCAN's changes of energy in a larger supercell of 160 atoms", "program": "Our DFT code, after the semilocal runs in VASP 6.6.1, with our own scripts for the search, the relaxations and the size correction", "known_error": "As it's run here, against 18 measured levels of s and p elements on a site (13 in Si or Ge), this method was 0.08 eV off on average, or 9% of the gap (36% at worst), and mostly too high, where guessing mid-gap is 32% off. That passed our mark. The tests of the method as it's run here weren't blind: the calculation, and our rules for which values count, were refined after results on those cases had been seen, though nothing was fitted to them."}, "values": {"host_band_gap_eV": 4.21, "stable_charges": [2, 0], "further_charges_may_be_stable": true, "transition_levels": [{"charges": "+2/0", "above_valence_band_eV": 2.91, "below_conduction_band_eV": 1.3}]}}, "DD-RSH-CAM": {"method": {"name": "DD-RSH-CAM supercell at one k-point, with the atoms relaxed from where r²SCAN left them after a search in PBEsol, and corrected for its size, with r²SCAN's changes of energy in a larger supercell of 160 atoms", "program": "Our DFT code, after the semilocal runs in VASP 6.6.1, with our own scripts for the search, the relaxations and the size correction", "known_error": "As it's run here, against 16 measured levels of s and p elements on a site (13 in Si or Ge), this method was 0.10 eV off on average, or 10% of the gap (42% at worst), and mostly too high, where guessing mid-gap is 31% off. That passed our mark. It gave no value for 2 more. The tests of the method as it's run here weren't blind: the calculation, and our rules for which values count, were refined after results on those cases had been seen, though nothing was fitted to them."}, "values": {"host_band_gap_eV": 5.72, "stable_charges": [2, 0], "further_charges_may_be_stable": true, "transition_levels": [{"charges": "+2/0", "above_valence_band_eV": 4.05, "below_conduction_band_eV": 1.67}]}}}, "agreement": "The functionals r²SCAN, HSE06 and DD-RSH-CAM agree that this defect can turn positive (a donor level), and that it is stable at a charge of +2 and 0. A level counts here however deep it is, and needn't dope the crystal. Further charges may be stable in each. The one level that can be compared is (+2/0): r²SCAN, HSE06 and DD-RSH-CAM put it 68%, 69% and 71% of the way up their gaps, and differ by 3% of the gap. These results aren't independent: the hybrids start from r²SCAN's structures and spins, or from each other's, and try no other charge, and r²SCAN takes HSE06's band edges.", "formation_energy_from_the_elements_in_mid_gap": {"about": "The guest comes from its element at 0 K, and any atom that it replaces returns to its own, so no compound limits their chemical potentials. The Fermi level is in the middle of HSE06's gap, and each method has its own lowest charge there. The elements have r²SCAN's structures and magnetic orders in each method, but for weak moments and moves worth under 0.05 eV, and any change that r²SCAN found in a larger supercell is added in each. Unless it's noted otherwise, the r²SCAN and rev-vdW-DF2 values are VASP's, shifted by our DFT code's difference from it on single points in r²SCAN. The HSE06 value comes from the same code and supercells as its levels, with no dispersion forces. The rev-vdW-DF2 value comes from single points in VASP on r²SCAN's structures and spins, at each charge within 0.5 eV of the lowest in r²SCAN. HSE06's and rev-vdW-DF2's formation energies haven't been checked against measurements.", "r²SCAN": {"program": "VASP, shifted towards our DFT code", "charge": 2, "energy_eV": 2.29}, "HSE06": {"program": "our DFT code", "charge": 2, "energy_eV": 2.1, "by_charge_with_fermi_level_at_valence_band_top_eV": {"+2": -2.1, "0": 3.71}}, "rev-vdW-DF2": {"program": "VASP, shifted towards our DFT code", "charge": 2, "energy_eV": 2.03}, "agreement": {"on_the_sign": "they agree", "spread_eV": 0.26, "spread_as_percent_of_the_mean_size": 12}}, "explaining_quantities": {"about": "These are for the first supercell, and the charges that came out stable, except those whose energy is only an estimate. Each functional relaxes from the last one's structure, and stops once it's predicted to gain under 8 meV more (16 in r²SCAN, after its first step), so distances may be a few hundredths of an Å off its own minimum, or still the last one's. One k-point can split bonds that should be equal, by as much as 6% for a soft centre in a narrow gap, and so a splitting of that size doesn't show a real distortion. A guest's move off its site may be false too. Orbitals are Kohn–Sham ones at the supercell's one k-point, which misses the band edges, and count from that functional's own valence-band top with no correction for the cell's charge, so they aren't transition levels. The nearest atoms needn't all be bonded.", "host_band_edges_on_r²SCAN's_structure_with_the_mean_potentials_aligned": {"r²SCAN": {"valence_band_top_eV": 0.0, "conduction_band_bottom_eV": 3.0}, "HSE06": {"valence_band_top_eV": -0.86, "conduction_band_bottom_eV": 3.34}}, "host_static_permittivity_in_r²SCAN_principal_values": [10.1, 10.5, 12.4], "r²SCAN": {"moments_and_shares": "within VASP's atomic spheres", "nearest_atoms_of_the_replaced_atom_Å": {"O": [1.94, 1.95, 1.95, 2.01, 2.07, 2.07]}, "by_charge": {"+2": {"nearest_atoms_Å": {"O": [1.82, 1.82, 1.83, 1.88, 1.92, 1.92]}, "guest_off_its_site_Å": 0.03, "largest_move_of_a_host_atom_Å": 0.16, "the_cell's_moment_μB": 0, "highest_filled_orbital": {"eV": -0.11, "percent_on_the_guest": 0}, "lowest_empty_orbital": {"eV": 3.21, "percent_on_the_guest": 18}}, "0": {"nearest_atoms_Å": {"O": [1.98, 1.99, 2.03, 2.17, 2.28, 2.29]}, "guest_off_its_site_Å": 0.06, "largest_move_of_a_host_atom_Å": 0.2, "the_cell's_moment_μB": 0, "highest_filled_orbital": {"eV": 1.56, "percent_on_the_guest": 26}, "lowest_empty_orbital": {"eV": 4.0, "percent_on_the_guest": 2}}}}, "HSE06": {"moments_and_shares": "Hirshfeld's and Voronoi's, in our DFT code", "nearest_atoms_of_the_replaced_atom_Å": {"O": [1.94, 1.94, 1.94, 2.01, 2.08, 2.08]}, "by_charge": {"+2": {"nearest_atoms_Å": {"O": [1.82, 1.82, 1.83, 1.86, 1.91, 1.91]}, "guest_off_its_site_Å": 0.04, "largest_move_of_a_host_atom_Å": 0.17, "the_cell's_moment_μB": 0, "highest_filled_orbital": {"eV": -0.13, "percent_on_the_guest": 0}, "lowest_empty_orbital": {"eV": 4.53, "percent_on_the_guest": 11}}, "0": {"nearest_atoms_Å": {"O": [1.88, 1.88, 2.0, 2.21, 2.4, 2.4]}, "guest_off_its_site_Å": 0.11, "largest_move_of_a_host_atom_Å": 0.28, "the_cell's_moment_μB": 0, "highest_filled_orbital": {"eV": 1.92, "percent_on_the_guest": 27}, "lowest_empty_orbital": {"eV": 5.21, "percent_on_the_guest": 1}}}}, "DD-RSH-CAM": {"moments_and_shares": "Hirshfeld's and Voronoi's, in our DFT code", "nearest_atoms_of_the_replaced_atom_Å": {"O": [1.94, 1.94, 1.94, 2.01, 2.08, 2.08]}, "by_charge": {"+2": {"nearest_atoms_Å": {"O": [1.8, 1.8, 1.82, 1.85, 1.89, 1.89]}, "guest_off_its_site_Å": 0.04, "largest_move_of_a_host_atom_Å": 0.18, "the_cell's_moment_μB": 0, "highest_filled_orbital": {"eV": -0.12, "percent_on_the_guest": 0}, "lowest_empty_orbital": {"eV": 6.21, "percent_on_the_guest": 7}}, "0": {"nearest_atoms_Å": {"O": [1.82, 1.82, 1.93, 2.31, 2.48, 2.49]}, "guest_off_its_site_Å": 0.18, "largest_move_of_a_host_atom_Å": 0.35, "the_cell's_moment_μB": 0, "highest_filled_orbital": {"eV": 2.22, "percent_on_the_guest": 32}, "lowest_empty_orbital": {"eV": 6.77, "percent_on_the_guest": 1}}}}}, "structure": {"host": {"relaxed_in": "r²SCAN", "relaxed_by": "our DFT code", "cell": {"a": 12.256, "b": 3.04, "c": 5.809, "beta": 103.81}, "sites": [["Ga", "4i", 0.0905, 0, 0.2948], ["Ga", "4i", 0.3413, 0, 0.1856], ["O", "4i", 0.1642, 0, 0.6091], ["O", "4i", 0.1733, 0, 0.0635], ["O", "4i", 0.4963, 0, 0.7562]], "starting_structure": "a measured one from the Crystallography Open Database"}, "defect_in_r²SCAN": {"supercell_vectors_Å": [[7.517, 1.52, -5.638], [-6.128, 7.599, -0.002], [4.74, 7.599, 5.643]], "the_16_nearest_atoms_from_the_guest_by_charge_Å": {"+2": [["O", -0.3, -1.4, 1.13], ["O", -0.3, 1.39, 1.13], ["O", 1.81, 0.0, 0.32], ["O", -1.8, 0.0, -0.56], ["O", 0.18, 1.39, -1.31], ["O", 0.18, -1.39, -1.31], ["Ga", -0.02, -3.09, 0.01], ["Ga", -0.01, 3.09, 0.03], ["Ga", -1.76, 1.55, -2.09], ["Ga", -1.76, -1.55, -2.1], ["Ga", 2.89, 1.54, 0.64], ["Ga", -3.27, 0.0, 0.69], ["Ga", 2.9, -1.54, 0.64], ["Ga", 0.12, -1.51, 3.0], ["Ga", 0.11, 1.5, 3.0], ["O", 1.11, 0.0, 3.24]], "0": [["O", -0.41, 1.55, 1.15], ["O", -0.41, -1.56, 1.16], ["O", 1.99, 0.0, 0.42], ["O", -2.03, 0.0, -0.78], ["O", 0.11, 1.69, -1.52], ["O", 0.11, -1.7, -1.53], ["Ga", -0.04, -3.07, -0.07], ["Ga", -0.04, 3.07, -0.07], ["Ga", -1.77, 1.53, -2.14], ["Ga", -1.76, -1.53, -2.15], ["Ga", 0.09, 1.52, 2.93], ["Ga", 0.09, -1.54, 2.93], ["O", 1.08, -0.01, 3.17], ["Ga", -3.31, 0.0, 0.57], ["Ga", 2.94, -1.55, 0.61], ["Ga", 2.93, 1.55, 0.6]]}}}, "notes": {"on all the methods": ["Charges from +2 to 0 were calculated, in a supercell of 80 atoms whose images lie 9.5 Å apart. There, at one mean-value k-point, away from Γ, VASP relaxed 44 defect structures with PBEsol, and then, with r²SCAN, the best at each charge that the defect held. A relaxation stops, often at its first step in the second functional, once it is predicted to gain under 4 meV more in the first or 8 meV in the second (16 after its first step), and that gain is counted. One that runs out of steps may have up to 50 meV left. The size correction (after Kumagai and Oba) uses a static permittivity of 10.1 to 12.5 by axis. Of the structures in PBEsol, 12 began from random distortions on the reported site, at charges of +2, +1 and 0. Where PBEsol left other forms near the best there, the lowest few were relaxed in r²SCAN too. Last, two in PBEsol began from the best structure of a nearby charge. That stage found no clearly lower state that is counted. Each of two sites of Ga had its own search through the charges. The numbers here are for the site Ga2, on which the defect costs least in r²SCAN, to within 0.05 eV, at a charge of 0.", "No run was made at a negative charge, since the search stops where PBEsol shows no level of the defect's own for more electrons, so such a state isn't ruled out.", "The levels on the other site are only for information, and are from r²SCAN's energies in the first supercell, counted from HSE06's valence-band top. On Ga1 it costs 0.39 eV less in mid-gap, and has (+2/0) at 3.15 eV.", "Only the nearest neighbours are listed, so longer bonds may be left out.", "An element's sites are numbered in the order in which the structure lists them.", "Every value leaves out spin–orbit coupling, which in r²SCAN hardly changes the host's gap.", "The host was relaxed with its symmetry kept. On a coarser k-mesh that both codes took, VASP's gap with the supercell's PAW files differs from our DFT code's in HSE06 by −0.022 eV (−0.5%), and in DD-RSH-CAM by −0.020 eV (−0.4%).", "DD-RSH-CAM's share of exact exchange comes from the electronic permittivity in r²SCAN, and wasn't made self-consistent. Fitted to the screening in the random-phase approximation on r²SCAN's bands, its inverse range is 1.48 Å⁻¹.", "The search can still miss a lower structure. In 91 settled defects of a random sample, twelve further random starting structures at each charge that they held lowered the least energy at some Fermi level by over 0.1 eV in 11, in r²SCAN's first supercell. The median of those falls was 0.4 eV (17% of the gap), and the largest 1.9 eV. Counting unstable charges too, 27 of 424 states fell by over 0.1 eV. This record's values include no such further random structures.", "To scale any error here, 0.1 eV is 2.4% of this crystal's gap in HSE06. The tests and other runs of ours that the methods' notes cite mostly used earlier builds of the programs."], "on r²SCAN": ["Aligned by the mean electrostatic potential, HSE06's valence-band top lies 0.86 eV below r²SCAN's, and its conduction-band bottom 0.34 eV above r²SCAN's, whose gap is 3.00 eV with the supercell's settings. Unless it is said below, a deep level stays put while those edges move, so its depth changes by that edge's shift.", "With r²SCAN, VASP also relaxed the states that are stable or nearly so in a larger supercell, of 160 atoms whose images lie 12.2 Å apart, and corrected them likewise. That changed their energies by −0.03 eV at +2, −0.01 eV at +1 and −0.04 eV at 0. The results include those changes, while the structures and the relaxation that follows a capture are the first cell's. Any other charge takes the change of the nearest one that was repeated. Counting from the valence-band top, the first cell alone gave (+2/0) at 2.87 eV.", "The level (+2/0) takes more than one electron at once (negative U), and there the charge +1 lies 0.17 eV higher.", "At a charge of +2, it has 6 O at 1.82 to 1.92 Å, where Ga had 6 O at 1.94 to 2.08 Å. At a charge of 0, it has 6 O at 1.98 to 2.29 Å, where Ga had 6 O at 1.94 to 2.08 Å.", "At a charge of 0 the defect can capture a hole from the valence-band top, which frees 2.70 eV. The atoms then move, by 1.6 amu^½ Å in mass-weighted distance, and give 1.08 eV to phonons, so the emission peaks at 1.62 eV. Of that relaxation, 0.33 eV is the correction for the cell's size, mostly for the ions' polarisation beyond it. The motion and its forces are only those within the cell. By the forces that set off that motion, the phonons' mean energy is 66 meV, and so the Huang–Rhys factor is 16. That makes the band 0.63 eV wide at half its height in the cold, and 0.68 eV at 300 K. The two states' parabolas cross 0.61 eV up, which is the classical barrier to capture without light. Any error in HSE06's gap passes into these energies. This capture is at the level (+1/0), 2.70 eV above the valence-band top and 1.50 eV below the conduction-band bottom. That isn't among the levels above, since the state at a charge of +1 misses being stable by 0.17 eV where it comes nearest. In that state, with one unpaired electron, it has 6 O at 1.89 to 2.13 Å, where Ga had 6 O at 1.94 to 2.08 Å. Stiff modes rule the phonons' mean energy, so the Huang–Rhys factor is a lower bound. The hole is taken from its band's edge, though by this method it first traps itself in this crystal, by 0.68 eV, which would lower the zero-phonon line by as much. In our tests of an earlier version of this method in GaN, emission peaks were 0.15 to 0.9 eV too low, or 4 to 26% of its gap.", "O₂ is taken as no richer than at 1000 K and 1 bar, and all else is at 0 K. With the Fermi level less than 1.98 eV above the valence-band top its energy is below zero, so it would form until it had pushed the Fermi level back.", "HSE06 often makes so wide a gap too narrow, by a few tenths of an eV or, in the widest, by over 2 eV, so levels may lie further from one edge or both than is given, and one just inside the true gap may be missed. The edges' error also passes into the formation energies of charged states, and of those with a shallow or localised carrier.", "The chemical potentials rest on energies at 0 K in r²SCAN, by our DFT code, of the elements, the host and any competing phases, each relaxed within its symmetry and searched for lower magnetic states in small cells. Those phases were picked from lists of known and predicted crystals by earlier calculations and learned potentials' estimates, so one may have been missed. Unmeasured cells that seem to be only the host with a little of the guest weren't counted.", "The formation energy depends only on the difference between the two chemical potentials, and other pairs may give the same."], "on HSE06": ["Our DFT code then relaxed the perfect cell and three of the defect's structures in HSE06, on the same lattice. The perfect cell's atoms moved by up to 0.02 Å, which gained 0.03 eV, and the defect's structures were given the same moves beforehand. The valence-band top and the gap of 4.21 eV are HSE06's by our DFT code for the crystal's own cell, whose atoms were relaxed likewise, but on a k-mesh and with its symmetry kept. That widened the gap by 0.01 eV.", "At each structure's end our DFT code searched for a lower electronic state, with the net spin free. The atoms were held in that search, so it can miss a state that is lower only once they have moved. For the states that count it found none more than 0.03 eV lower.", "With r²SCAN, VASP also relaxed the states that are stable or nearly so in a larger supercell, of 160 atoms whose images lie 12.2 Å apart, and corrected them likewise. That changed their energies by −0.03 eV at +2, −0.01 eV at +1 and −0.04 eV at 0. HSE06 wasn't run in that cell, and its energies at those charges are given the same changes. Any other charge takes the change of the nearest one that was repeated.", "As the Fermi level rises through the gap, the defect's charge goes from +2 to 0. (+2/0) lies 2.91 eV above the valence-band top and 1.30 eV below the conduction-band bottom. It takes more than one electron at once (negative U), and there the charge +1 lies 0.27 eV higher. No negative state was found to be stable in the gap.", "Counting from the valence-band top, the study from r²SCAN's energies, in HSE06's gap of 4.20 eV on r²SCAN's structure, has (+2/0) at 2.87 eV.", "At a charge of +2, it has 6 O at 1.82 to 1.91 Å, where Ga had 6 O at 1.94 to 2.08 Å. At a charge of 0, it has 4 O at 1.88 to 2.21 Å, where Ga had 6 O at 1.94 to 2.08 Å (of which 2 O are now 2.40 Å away).", "The defect's own relaxation in HSE06 gained 0.02 eV at +2, 0.04 eV at +1 and 0.08 eV at 0.", "The following capture's numbers are only for information, and aren't settled, since one of its two states isn't counted as stable. At a charge of 0 the defect can capture a hole from the valence-band top, which frees 2.63 eV. The atoms then move, by 2.0 amu^½ Å in mass-weighted distance, and give 1.18 eV to phonons, so the emission peaks at 1.46 eV. Of that relaxation, 0.35 eV is the correction for the cell's size, mostly for the ions' polarisation beyond it. The motion and its forces are only those within the cell. By the forces that set off that motion, the phonons' mean energy is 66 meV, and so the Huang–Rhys factor is 18. That makes the band 0.66 eV wide at half its height in the cold, and 0.71 eV at 300 K. The two states' parabolas cross 0.45 eV up, which is the classical barrier to capture without light. Any error in HSE06's gap passes into these energies. This capture is at the level (+1/0), 2.63 eV above the valence-band top and 1.57 eV below the conduction-band bottom. That isn't among the levels above, since the state at a charge of +1 misses being stable by 0.27 eV where it comes nearest. In that state, with one unpaired electron and 52% of the atoms' spin on one As and two O, it has 6 O at 1.83 to 2.20 Å, where Ga had 6 O at 1.94 to 2.08 Å.", "HSE06 often makes so wide a gap too narrow, by a few tenths of an eV or, in the widest, by over 2 eV, so levels may lie further from one edge or both than is given, and one just inside the true gap may be missed."], "on DD-RSH-CAM": ["Our DFT code then relaxed the perfect cell and three of the defect's structures in DD-RSH-CAM, on the same lattice. The perfect cell's atoms moved by up to 0.06 Å, which gained 0.18 eV, and the defect's structures were given the same moves beforehand. The valence-band top and the gap of 5.72 eV are DD-RSH-CAM's by our DFT code for the crystal's own cell, whose atoms were relaxed likewise, but on a k-mesh and with its symmetry kept. That widened the gap by 0.04 eV. DD-RSH-CAM's share of exact exchange falls from 100% at short range to 26% at long range, which is the inverse of the crystal's electronic permittivity, and is half way between at 0.3 Å.", "At each structure's end our DFT code searched for a lower electronic state, with the net spin free. The atoms were held in that search, so it can miss a state that is lower only once they have moved. For the states that count it found none more than 0.03 eV lower.", "With r²SCAN, VASP also relaxed the states that are stable or nearly so in a larger supercell, of 160 atoms whose images lie 12.2 Å apart, and corrected them likewise. That changed their energies by −0.03 eV at +2, −0.01 eV at +1 and −0.04 eV at 0. DD-RSH-CAM wasn't run in that cell, and its energies at those charges are given the same changes. Any other charge takes the change of the nearest one that was repeated.", "As the Fermi level rises through the gap, the defect's charge goes from +2 to 0. (+2/0) lies 4.05 eV above the valence-band top and 1.67 eV below the conduction-band bottom. It takes more than one electron at once (negative U), and there the charge +1 lies 0.35 eV higher. No negative state was found to be stable in the gap.", "Counting from the valence-band top, the study from r²SCAN's energies, in HSE06's gap of 4.2 eV, has (+2/0) at 2.87 eV. That puts (+2/0) 1.33 eV below HSE06's conduction-band bottom.", "At a charge of +2, it has 6 O at 1.80 to 1.89 Å, where Ga had 6 O at 1.93 to 2.08 Å. At a charge of 0, it has 3 O at 1.82 to 1.93 Å, where Ga had 6 O at 1.93 to 2.08 Å (of which 3 O are now 2.31 to 2.49 Å away).", "The defect's own relaxation in DD-RSH-CAM gained 0.07 eV at +2, 0.14 eV at +1 and 0.22 eV at 0.", "The following capture's numbers are only for information, and aren't settled, since one of its two states isn't counted as stable. At a charge of 0 the defect can capture a hole from the valence-band top, which frees 3.70 eV. The atoms then move, by 2.7 amu^½ Å in mass-weighted distance, and give 1.40 eV to phonons, so the emission peaks at 2.30 eV. Of that relaxation, 0.37 eV is the correction for the cell's size, mostly for the ions' polarisation beyond it. The motion and its forces are only those within the cell. By the forces that set off that motion, the phonons' mean energy is 65 meV, and so the Huang–Rhys factor is 22. That makes the band 0.71 eV wide at half its height in the cold, and 0.77 eV at 300 K. The two states' parabolas cross 0.95 eV up, which is the classical barrier to capture without light. Any error in DD-RSH-CAM's gap passes into these energies. This capture is at the level (+1/0), 3.70 eV above the valence-band top and 2.02 eV below the conduction-band bottom. That isn't among the levels above, since the state at a charge of +1 misses being stable by 0.35 eV where it comes nearest. In that state, with one unpaired electron and 33% of the atoms' spin on one As, it has 4 O at 1.78 to 1.94 Å, where Ga had 6 O at 1.93 to 2.08 Å (of which 2 O are now 2.29 Å away).", "In our tests on oxides of Zn, Cd or main-group metals, DD-RSH-CAM's gap was usually wider than the measured one, in nine of them by 0.7 eV on average. So this gap may be too wide, and levels may lie nearer one edge or both than is given."]}, "run_times": ["HSE06 single point, with a search for lower states, in our DFT code (80 atoms): 228 s on 8 vCPUs (AMD EPYC).", "HSE06 relaxation, with a search for lower states, in our DFT code (80 atoms): 163 s on 8 vCPUs (AMD EPYC).", "HSE06 band edges of the host in our DFT code (10 atoms): 18 s on 16 vCPUs (AMD EPYC).", "HSE06 relaxation of the host's own cell in our DFT code (10 atoms): 97 s on 8 vCPUs (Intel Xeon).", "HSE06 band edges of the host in our DFT code (10 atoms): 29 s on 8 vCPUs (AMD EPYC).", "HSE06 relaxation, with a search for lower states, in our DFT code, 3 runs (80 atoms): 18 to 36 s each on one H200.", "DD-RSH-CAM single point, with a search for lower states, in our DFT code (80 atoms): 378 s on 8 vCPUs (AMD EPYC).", "DD-RSH-CAM relaxation, with a search for lower states, in our DFT code (80 atoms): 300 s on 8 vCPUs (AMD EPYC).", "DD-RSH-CAM band edges of the host in our DFT code (10 atoms): 24 s on 16 vCPUs (AMD EPYC).", "DD-RSH-CAM relaxation of the host's own cell in our DFT code (10 atoms): 240 s on 8 vCPUs (Intel Xeon).", "DD-RSH-CAM band edges of the host in our DFT code (10 atoms): 210 s on 8 vCPUs (Intel Xeon).", "DD-RSH-CAM relaxation, with a search for lower states, in our DFT code, 3 runs (80 atoms): 22 to 42 s each on one H200.", "HSE06 single point, with a search for lower states, in our DFT code (80 atoms): 13 s on one H200.", "DD-RSH-CAM single point, with a search for lower states, in our DFT code (80 atoms): 19 s on one H200.", "HSE06 single point of a reference in our DFT code, 2 runs (2 to 4 atoms): 37 to 57 s each on 8 vCPUs (AMD EPYC).", "r²SCAN single point, with a search for lower states, in our DFT code, 3 runs (80 atoms): 37 to 55 s each on 8 vCPUs (AMD EPYC).", "r²SCAN single point of a reference in our DFT code, 2 runs (2 to 4 atoms): 4 to 6 s each on 8 vCPUs (AMD EPYC).", "G₀W₀ of the host in our DFT code (10 atoms): 16 s on 16 vCPUs (AMD EPYC).", "G₀W₀ of a doped supercell in our DFT code, 2 runs (80 atoms): 137 to 147 s each on 16 vCPUs (AMD EPYC)."]}